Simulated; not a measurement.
{"formula": "C6H4Cl2N2NiS", "space_group": "Pmma", "property": "dielectric response", "method": {"name": "r²SCAN+rVV10 finite displacements for the vibrations and the Born charges, by forces and Berry phases, and HSE06 perturbation theory for the electronic permittivity, at 0 K, in its magnetic order", "program": "dft", "known_error": "In our tests of this method on magnetic insulators in which HSE06 gave a value, most of them with a U, the electronic permittivity was typically 5% from the measured one (12 crystals, whose mean errors reached 10%), and the static one typically 7% (15, many measured at room temperature, whose mean errors reached 21%), but no tested crystal was molecular or hydrogen-bonded or was made of layers or chains."}, "notes": ["Perturbation theory here doesn't take r²SCAN with spin, so the electronic permittivity is HSE06's, on the same structure.", "Harmonic stretches of bonds to H lie several per cent above the real ones.", "Any group that turns in the real crystal, and would add to the static permittivity, is held here in one orientation.", "The indices and the reflectance, at normal incidence, hold well below the gap and above the vibrations, and the polarisability is by Clausius and Mossotti's relation. A single permittivity is a mean over directions, and the single index and the reflectance follow from the mean electronic permittivity. The principal indices are listed lowest first, and the birefringence is their spread.", "Tensors have x along a and y in the plane of a and b, and a Born tensor is that of the atom at its site's listed position, with a row for each direction of the field. An element's sites are numbered in the structure's order.", "The listed frequencies are harmonic, at Γ and transverse, with each degenerate set given once. Stability away from Γ wasn't calculated.", "The remaining notes are on the crystal's structure and ground state.", "Without a U, the gap in r²SCAN+rVV10 of a compound with moments on an open d shell can be several times too narrow.", "r²SCAN+rVV10 can choose the wrong magnetic order, or give one to a crystal that really has none."], "caution": "Some of these results are doubtful; see the notes after them.", "values": {"static_permittivity": 4.24, "electronic_permittivity": 3.37, "ionic_permittivity": 0.87, "refractive_index": 1.84, "principal_refractive_indices": [1.679, 1.871, 1.946], "birefringence": 0.267, "reflectance_below_the_gap": 0.087, "electronic_polarisability_Å3_per_formula_unit": 20.4, "static_permittivity_tensor": [[4.2, 0, 0], [0, 4.34, 0], [0, 0, 4.16]], "electronic_permittivity_tensor": [[3.5, 0, 0], [0, 2.82, 0], [0, 0, 3.79]], "born_charges_e": [{"site": "Ni", "mean": 1.67, "tensor": [[1.52, 0, 0.2], [0, 2.31, 0], [0.15, 0, 1.17]]}, {"site": "C1", "mean": -0.05, "tensor": [[0.14, 0, -0.1], [0, -0.15, 0], [0, 0, -0.14]]}, {"site": "C2", "mean": 0.02, "tensor": [[-0.31, 0, 0.31], [0, 0.16, 0], [-0.53, 0, 0.21]]}, {"site": "C3", "mean": -0.02, "tensor": [[0.08, 0, -0.18], [0, -0.13, 0], [-0.48, 0, 0]]}, {"site": "N", "mean": -0.44, "tensor": [[-0.81, 0, 0.05], [0, -0.4, 0], [-0.24, 0, -0.12]]}, {"site": "H1", "mean": 0.15, "tensor": [[0.05, 0, 0.02], [0, 0.22, 0], [-0.01, 0, 0.19]]}, {"site": "H2", "mean": 0.14, "tensor": [[0.1, 0, 0.03], [0, 0.21, 0], [-0.01, 0, 0.11]]}, {"site": "S", "mean": 0.87, "tensor": [[1.7, 0, 0], [0, 0.79, 0], [0, 0, 0.11]]}, {"site": "Cl", "mean": -1.07, "tensor": [[-0.86, 0, 0.03], [0, -1.46, 0], [-0.02, 0, -0.89]]}], "infrared_active_frequencies_cm-1": [44, 64, 129, 133, 151, 171, 180, 186, 218, 218, 233, 260, 264, 418, 422, 509, 535, 609, 678, 741, 867, 888, 916, 945, 958, 1025, 1163, 1179, 1264, 1310, 1357, 1395, 1466, 1508, 1568, 1629, 3177, 3187, 3227, 3228], "permittivity_that_each_adds": [0.02, 0.01, 0.01, 0.06, 0.01, 0.02, 0.02, 0.14, 0.03, 0.36, 0.01, 0.06, 0.02, 0.02, 0.03, 0.0, 0.0, 0.0, 0.0, 0.03, 0.0, 0.01, 0.0, 0.0, 0.0, 0.0, 0.0, 0.0, 0.0, 0.0, 0.0, 0.0, 0.0, 0.0, 0.0, 0.0, 0.0, 0.0, 0.0, 0.0], "other_optical_frequencies_cm-1": [18, 37, 86, 93, 105, 112, 151, 151, 159, 166, 169, 174, 176, 217, 238, 238, 286, 305, 414, 428, 506, 529, 548, 549, 608, 678, 734, 772, 775, 846, 852, 866, 889, 911, 945, 960, 995, 998, 1032, 1163, 1185, 1273, 1312, 1358, 1396, 1470, 1510, 1569, 1631, 3177, 3187, 3226, 3226], "highest_polar_longitudinal_frequency_cm-1": 3228}, "structure": {"cell": {"a": 12.598, "b": 3.53, "c": 8.707}, "sites": [["Ni", "2a", 0, 0, 0], ["C", "4i", 0.1361, 0, 0.3741], ["C", "4i", 0.1929, 0, 0.2347], ["C", "4i", 0.1937, 0, 0.5074], ["N", "4i", 0.1527, 0, 0.0908], ["H", "4i", 0.0505, 0, 0.3731], ["H", "4i", 0.1525, 0, 0.6166], ["S", "2e", 0.25, 0, 0.9691], ["Cl", "4j", 0.0516, 0.5, 0.8269]], "relaxed_in": "r²SCAN+rVV10", "starting_structure": "a measured one from the Crystallography Open Database"}, "ground_state": {"method": "r²SCAN+rVV10", "program": "dft", "energy_above_hull_meV_per_atom": 249, "magnetic_order": "antiferromagnetic"}, "notes_on_the_results": {"notes": ["Light that passes straight through the layers has indices of 1.679 and 1.871, which differ by 0.192.", "For a field straight across the layers the static permittivity is 4.16. Of the 0.87 that the ions add to the mean permittivity, 0.36 comes from the vibration at 218 cm⁻¹ (kinetic energy 50% Ni and 50% Cl) and 0.14 from that at 186 cm⁻¹ (72% Cl). The polar vibrations' mean frequency, weighted by what each adds and taken over inverse squares, is 210 cm⁻¹. That leaves out those under 133 cm⁻¹, which together add only 0.03.", "The lowest optical vibration's kinetic energy is 34% Cl, 31% Ni and 22% C, and the highest one's 92% H.", "The lowest frequency is too near zero to tell whether the crystal would distort, since for such a vibration a real one under 20 cm⁻¹ can't be told from an imaginary one.", "The structure's symmetry forbids piezoelectricity.", "For comparison, the crystal was relaxed again and calculated wholly in PBEsol, with a U of 6.2 eV on Ni, without dispersion forces. Its volume there is 5.2% larger. Its gap on the k-mesh is then 1.51 eV. That gives a mean electronic permittivity of 3.42 and no firm static one, with the lowest vibration at 30i cm⁻¹. That relaxation, and any run in PBEsol with phonons or Berry phases, count in this record's times, but not in its values."]}, "run_times": {"this_property": ["r²SCAN+rVV10 finite-difference Γ-point phonons with their ground state (32 atoms, 48 k-points, spin-polarised): 16 min on 16 vCPUs (AMD EPYC).", "r²SCAN+rVV10 single point with Berry-phase polarisation, 34 runs (32 atoms, 96 k-points, spin-polarised): 16 to 46 s each on 16 vCPUs (AMD EPYC), summing to 18 min.", "HSE06 single point (32 atoms, 12 k-points, spin-polarised): 33 s on 16 vCPUs (AMD EPYC).", "HSE06 DFPT permittivity and Born charges with their ground state (32 atoms, 12 k-points, further k-points of its own for the field's response, spin-polarised): 5.3 min on 32 vCPUs (AMD EPYC).", "PBEsol+U single point (32 atoms, 32 k-points, spin-polarised): 31 s on 4 vCPUs (AMD EPYC).", "PBEsol+U relaxation, 2 runs (32 atoms, spin-polarised): 21 s (96 k-points, 2 steps) and 28 s (32 k-points, 10 steps) on 16 vCPUs (AMD EPYC).", "PBEsol+U single point with band energies, 4 runs (32 atoms, 96 k-points, spin-polarised): from 17 s (bands at 13 k-points) to 32 s (bands at 69 k-points) on 16 vCPUs (AMD EPYC), summing to 89 s.", "PBEsol+U DFPT Γ-point phonons, permittivity and Born charges with their ground state (32 atoms, 48 k-points, further k-points of its own for the field's response, spin-polarised): 3.5 min on 16 vCPUs (AMD EPYC).", "Together these used 14 vCPU-hours."]}}